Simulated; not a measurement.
{"formula": "BaPdWO6", "space_group": "P312", "property": "relaxed structure and formation energy", "method": {"name": "r²SCAN", "program": "dft", "known_error": "On oxides and halides in our tests, it missed measured formation enthalpies by 0.07 eV per atom and volumes by 1% on average. Its competing phases and elements may have used any of our builds. Put on one zero, their energies agreed within 0.13 meV per atom in nine of ten, but about one magnetic run in fifty ended in another state."}, "notes": ["A learned potential took the relaxation's first steps, and DFT finished it. No distortion of lower symmetry was looked for, except any that an order of spins or orbitals brings, so the crystal may be unstable against one.", "The values with spin–orbit coupling rest on a further run, with no atom moved. All the others leave it out.", "The hull is built from a list of measured and predicted phases of these elements, in the same method. Most of those were relaxed by a learned potential and then loosely by DFT, which in a few left the potential's cell as it was.", "In our tests the cohesive energies of 22 transition metals missed by 0.4 eV per atom on average, and a compound carries its elements' errors in proportion.", "The formation energy is relative to bcc Ba, fcc Pd (ferromagnetic in r²SCAN, unlike the real metal; the moments lower that metal by about 10 meV per Pd atom), bcc W and O₂ molecules.", "Our list of phases has no other structure of this formula, so none was compared.", "In our tests on compounds of Rh, Ir, Pd, Pt or Au with oxygen or a halogen, the gap in r²SCAN was typically 30 to 50% narrower than HSE06's, which may itself be too wide."], "values": {"formation_energy_eV_per_atom": -1.987, "energy_above_hull_meV_per_atom": 79, "cohesive_energy_eV_per_atom": 5.45, "band_gap_eV": 1.84, "gap_is_direct": false, "least_direct_gap_eV": 1.87, "density_g_per_cm3": 6.35, "volume_Å3_per_atom": 15.2, "magnetic_order": "none", "formation_energy_with_spin_orbit_eV_per_atom": -1.984, "band_gap_with_spin_orbit_eV": 1.77, "least_direct_gap_with_spin_orbit_eV": 1.8, "dimensions_of_bonding": 3, "is_polar": false, "nearest_neighbours_Å": {"W–O": 1.92, "Pd–O": 2.0, "Ba–O": 2.69}, "neighbours": {"Ba": "6 O at 2.69 Å [BaO₆ octahedron, angles 81 to 100°]", "Pd": "6 O at 2.00 Å [PdO₆ octahedron, angles 77 to 98°]", "W": "6 O at 1.92 Å [WO₆ octahedron, angles 81 to 98°]", "O": "1 W at 1.92 Å, 1 Pd at 2.00 Å (W–O–Pd 101°) and 1 Ba at 2.69 Å"}, "shortest_distances_of_other_pairs_Å": {"Pd–W": 3.03}, "lowest_mixture_of_other_formulas": [{"formula": "BaWO4", "space_group": "I4_1/a", "share_of_atoms": 0.667, "formation_energy_eV_per_atom": -2.875, "structure_is_from": "the Materials Project"}, {"formula": "PdO2", "space_group": "Pnnm", "share_of_atoms": 0.333, "formation_energy_eV_per_atom": -0.449, "structure_is_by_analogy": true}], "energy_above_that_mixture_meV_per_atom": 79}, "structure": {"cell": {"a": 5.256, "c": 5.719}, "sites": [["Ba", "1a", 0, 0, 0], ["Pd", "1d", "1/3", "2/3", 0.5], ["W", "1f", "2/3", "1/3", 0.5], ["O", "6l", 0.3895, 0.0112, 0.6897]], "relaxed_in": "r²SCAN", "before_relaxation": {"source": "a calculated one from the Alexandria database", "space_group": "P312", "cell": {"a": 5.344, "c": 5.796}, "sites": [["Ba", "1a", 0, 0, 0], ["Pd", "1d", "1/3", "2/3", 0.5], ["W", "1f", "2/3", "1/3", 0.5], ["O", "6l", 0.3883, 0.0116, 0.6911]]}}, "notes_on_the_results": {"notes": ["Through its 6 O, Ba shares corners with 6 Pd and 6 W. Through its 6 O, Pd shares edges with 3 W, and corners with 6 Ba. Through its 6 O, W shares edges with 3 Pd, and corners with 6 Ba.", "No moments survive from a start with parallel spins.", "The band gap is indirect, from K to a point near k = (0.67, −0.33, 0.4). The least direct gap lies at a point near k = (0.67, −0.33, 0.04). Here k is in the reciprocal axes of the conventional cell."]}, "run_times": {"relaxation_and_ground_state": ["The learned potential PET-MAD, first guess at the structure, which DFT may not use (9 atoms): 14 s on 4 vCPUs (Intel Xeon).", "r²SCAN single point, 3 runs (9 atoms): from 8 s (4×4×4 k-mesh) to 12 s (7×7×7 k-mesh) on 4 vCPUs (AMD EPYC), summing to 29 s.", "r²SCAN relaxation (9 atoms, 81 k-points, 5 steps): 11 s on 4 vCPUs (AMD EPYC).", "r²SCAN single point with band energies, 3 runs (9 atoms, 81 k-points): from 10 s (bands at 25 k-points) to 15 s (bands at 63 k-points) on 4 vCPUs (AMD EPYC), summing to 38 s.", "r²SCAN+SOC single point with band energies (9 atoms, 4×4×4 k-mesh, bands at 13 k-points): 17 s on 4 vCPUs (AMD EPYC).", "Together these used 7.3 vCPU-minutes."]}}